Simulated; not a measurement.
{"fragment": "CH3CH2CHC", "formula": "C4H6", "face": "Mo₃Si(110)", "about": "Part of a network of reactions for the thermal atomic layer deposition of Mo3Si on itself. The slab was cut from the crystal at rev-vdW-DF2's lattice (a = 4.891 Å), and is 6.7 Å thick, with its lowest 44% of atoms held and Si outermost. In rev-vdW-DF2 it had the lowest surface energy of 15 endings of 5 low-index faces that aren't polar, each in its smallest cell, at chemical potentials midway between those of the film's equilibria with its two neighbouring solids. In rev-vdW-DF2's tests of this slab with Cl, CO and an adatom, a finer k-mesh than the energies' moved an energy of adsorption by up to 0.008 eV (0.5%), a wider cell (where the site was the same) by 0.005 eV (0.3%), and more held layers by 0.05 eV (3.1%), where the percentages are of those energies' mean size.", "method": "Plane-wave PAW DFT. rev-vdW-DF2 made the structures and vibrations, from starts that learned potentials proposed, and r²SCAN+rVV10, optB88-vdW and RPBE are single points on those structures. optB88-vdW is close kin to rev-vdW-DF2, so their agreement shows little, and RPBE has no dispersion, so it binds large fragments too weakly. A star marks what is adsorbed. Each fragment is alone in its cell on a clean face, where a film that grows is crowded and rough. Energies are electronic, with no zero-point energy unless they say so. The slab is Mo48Si24, with its lowest 32 atoms held, in a cell of 1.35 nm² by 25 Å, with a dipole correction. Its k-mesh is 2×2 shifted for structures and 3×3 shifted for energies, which are extrapolated from a Gaussian smearing of 0.2 eV. Each energy had a search for lower electronic states. rev-vdW-DF2's also tested for a magnet, and the other methods have spin only where it found one. Free molecules and solids were relaxed in rev-vdW-DF2 too, in cells and meshes of their own, and each method has one cutoff for them and the slab. Atoms count as bonded within 1.22 times the sum of their covalent radii plus 0.1 Å, and hollows of different stacking aren't told apart. Wavenumbers are with the slab held still, so by the reduced mass the stretch of a bond to one of its atoms is too low, by up to about half where that atom is much the lighter.", "search": "The learned potential PET-MAD relaxed 112 starts, which were made by docking it at random sites. It then tried 64 changes to the lowest. Another learned potential relaxed 144 more starts. DFT relaxed 4 of the proposed structures.", "known_errors": ["Against 9 binding energies of H, O and small molecules on Ru, Rh and Ir, derived from measurements, the mean absolute error was 0.33 eV (29% of the mean size) in rev-vdW-DF2, 0.49 (43%) in r²SCAN+rVV10, 0.33 (29%) in optB88-vdW and 0.29 (25%) in RPBE. In rev-vdW-DF2, all of them were too strong. RPBE's error is mostly that of NH₃ and two alkanes, which it binds too weakly or not at all. In rev-vdW-DF2, 7 differences between them of over 0.2 eV (0.61 on average) were 25% off, and 100% had the right sign. So rev-vdW-DF2 missed our pass mark (0.2 eV and 25%, with differences under 50% off and 85% right in sign). Trends between faces are barely tested. No measured case had a halogen, a precursor or a large ligand, or was on Mo or a compound.", "A random 75 early fragments were searched again, about three times as hard and from another seed. In rev-vdW-DF2 that found a state over 0.1 eV lower (3% of a mean formation energy) in 6 of them, by at most 0.8 eV. The larger ones among them had had about 50 to 65 starts on PET-MAD, where later ones have 112."], "formation_energy_eV": {"reaction": "4 CH4(g) → CH3CH2CHC* + 5 H2(g)", "rev-vdW-DF2": 3.15, "r²SCAN+rVV10": 3.65, "optB88-vdW": 3.12, "RPBE": 4.38, "range": "1.26 eV, 35% of their mean size (0.53 eV without RPBE)", "signs": "agree"}, "in_rev-vdW-DF2": {"bonded": "C to 2 Mo and 1 Si; C to 1 Mo", "bonds_to_the_slab_Å": {"C1–Si(s)": [1.86], "C1–Mo(s)": [2.15, 2.27], "C2–Mo(s)": [2.48]}, "own_bonds_Å": {"C1–C2": 1.4, "C2–C4": 1.51, "C4–C7": 1.53}, "bader_charge_e": -1.2, "bader_charges_e": {"C1": -1.16, "C2": -0.12, "C4": 0.05, "C7": 0.03}, "work_function_eV": {"clean": 4.7, "with_it": 4.48}, "d_band_centre_of_the_bonded_atoms_when_clean_eV": -0.28, "largest_move_of_a_slab_atom_Å": 0.18, "wavenumbers_cm-1": "66 89 112 202 224 234 356 424 500 582 738 811 874 1017 1041 1087 1225 1233 1292 1357 1395 1404 1438 1439 2882 2925 2927 2968 2987 3011", "poses_and_their_eV_above_it_on_the_structures_mesh": [["C to 2 Mo and 1 Si; C to 1 Mo", 0.0], ["C to 2 Mo and 1 Si; C to 1 Mo", 0.02], ["C to 2 Mo and 1 Si; C to 1 Mo", 0.15], ["C to 2 Mo and 1 Si; C to 1 Mo", 0.18]], "structure_Å": "C1 0.00 0.00 1.01; C2 1.01 -0.38 1.89; H3 0.98 -1.40 2.31; C4 1.82 0.60 2.71; H5 1.98 1.52 2.13; H6 1.19 0.90 3.57; C7 3.15 0.06 3.24; H8 3.85 -0.12 2.41; H9 3.61 0.78 3.93; H10 3.01 -0.89 3.78; Mo(s) -1.39 -0.74 -0.46; Mo(s) 1.61 -0.53 -0.50; Si(s) -0.01 1.58 0.02"}, "run_times": ["a search for a fragment's poses with the learned potential PET-MAD (82 atoms): 580 s on 16 vCPUs (Intel Xeon).", "relaxations with a learned potential, and not DFT (82 atoms): 27 s on one shared H100.", "rev-vdW-DF2 relaxation of a slab, 5 runs (72 to 82 atoms): 31 to 285 s each on 16 vCPUs (AMD EPYC, Intel Xeon).", "rev-vdW-DF2 single point on a slab, with a search for lower electronic states, 3 runs (72 to 82 atoms): 15 to 271 s each on 16 vCPUs (AMD EPYC).", "r²SCAN+rVV10 single point on a slab, with a search for lower electronic states, 2 runs (72 to 82 atoms): 108 to 979 s each on 16 vCPUs (AMD EPYC, Intel Xeon).", "optB88-vdW single point on a slab, with a search for lower electronic states, 2 runs (72 to 82 atoms): 43 to 52 s each on 16 vCPUs (AMD EPYC).", "RPBE single point on a slab, with a search for lower electronic states, 2 runs (72 to 82 atoms): 35 to 71 s each on 16 vCPUs (AMD EPYC, Intel Xeon).", "rev-vdW-DF2 force constants of an adsorbate by finite differences in the DFT code, 2 runs (82 atoms): 453 to 748 s each on 16 vCPUs (AMD EPYC, Intel Xeon)."]}